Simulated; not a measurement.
{"formula": "RuAgZn2", "space_group": "P4/mmm", "property": "plasma frequency and Fermi velocity", "method": {"name": "r²SCAN", "program": "The DFT code and BoltzTraP2 26.3.1", "known_error": "In our tests on 28 metals, its plasma frequencies missed the measured ones by 13% in the median and were mostly too high, most of all in the magnets Fe and FeSn, at 1.7 and 2.6 times the measured."}, "notes": ["BoltzTraP2 interpolated the bands from 315 irreducible k-points. The sums over the Fermi surface are at 300 K, without spin–orbit coupling. The plasma frequency is Drude's, unscreened. All electrons are taken to have one mean free path λ, which isn't calculated. Correlations that make electrons heavier are left out."], "values": {"plasma_frequency_eV": 4.61, "rms_fermi_velocity_1e5_m_per_s": 5.64, "resistivity_times_mean_free_path_1e-16_ohm_m2": 13.9, "lowest_plasma_frequency_eV": 3.84, "highest_plasma_frequency_eV": 4.94, "resistivity_times_mean_free_path_along_best_axis_1e-16_ohm_m2": 12.0, "resistivity_times_mean_free_path_along_worst_axis_1e-16_ohm_m2": 20.8}, "structure": {"cell": {"a": 4.16, "c": 3.272}, "sites": [["Ru", "1a", 0, 0, 0], ["Ag", "1c", 0.5, 0.5, 0], ["Zn", "2e", 0, 0.5, 0.5]], "relaxed_in": "r²SCAN", "starting_structure": "a calculated one from the Alexandria database"}, "ground_state": {"method": "r²SCAN", "program": "dft", "energy_above_hull_meV_per_atom": 62, "magnetic_order": "none"}, "notes_on_the_results": {"notes": ["The plasma frequency is 4.94 eV in the ab plane and 3.84 along c, with a root mean square of 4.61. On their own k-mesh, these sums have 0.36 states per eV and atom at the Fermi level.", "The resistivity times λ is 12.0 × 10⁻¹⁶ Ω m² in the ab plane and 20.8 along c, with a harmonic mean of 13.9."]}, "run_times": {"this_property": ["r²SCAN single point with band energies, 3 runs (4 atoms, 768 k-points): from 7 s (bands at 135 k-points) to 12 s (bands at 320 k-points) on 4 vCPUs (AMD EPYC), summing to 29 s.", "BoltzTraP2, band interpolation and Boltzmann transport, 2 runs (4 atoms, 5 bands): 8 s (315 irreducible k-points) and 9 s (135 irreducible k-points) on 4 vCPUs (Intel Xeon).", "Together these used 3.1 vCPU-minutes."]}}